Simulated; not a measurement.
{"film": "amorphous Si₄O₅N₂", "guest": "Ni", "method": "Plane-wave PAW DFT in our DFT code, at Γ, in fixed periodic cells with one added atom of the guest. Many starts were proposed by a learned potential, and r²SCAN found every structure here, with a cutoff of 330 eV, coarse grids and a held total spin. Energies are single points at those structures, with a free spin and the program's search for lower electronic states, in r²SCAN, r²SCAN+rVV10 and PBEsol at 570 eV, and in HSE06 and DD-PBE0 at 510 eV. (The cutoffs are smooth, and the program's warnings quote their upper ends, 10% higher.) Another method may prefer another site, spin or path than r²SCAN's. DD-PBE0 is PBE0 with 1/ε∞ of exact exchange, here 0.39. A full shell with a wide gap was tested for a magnetic state only in r²SCAN. There is no spin–orbit coupling, and no thermal or zero-point term. A cell's highest filled and lowest empty Kohn–Sham levels are given where they lie at the guest, shifted for its images, which can put them outside the gap.", "cells": "The film is modelled by 6 periodic cells, with no surface, which were chosen from 32 for a low energy, a wide gap and few dangling bonds. First learned NEP potentials quenched them from the melt at a median rate of about 4 K/ps and a chosen density, with springs against gas molecules, and the learned PET-MAD-S 1.6 annealed those. r²SCAN, in an earlier build of our DFT code, then aged each by keeping whichever of over 100 local disturbances lowered it, and r²SCAN+rVV10 relaxed it to zero stress. This record uses 2 of them.", "check_against_measurements": "We found no measured energy of solution or charge level to check these against. Ten ions' bonds in silica, two silicate glasses and As₂Se₃ were a mean of 3.7% from those in X-ray absorption, and mostly too long, which missed our mark of 3%. The measured ions have compensating charges nearby, which these lack, and six are in a glass of another composition.", "known_errors": "Cells scatter by a median 0.14 eV, and in 10 trials another seed's first search moved the stablest energy by a mean of 0.15 eV (each about 6% of a typical one), and at worst by 0.65 eV. In cells four times as large, 9 energies at charge +1 moved by a mean of 0.02 eV (about 1%), 16 at +2 by 0.10 eV (2%), and 10 at higher charges by 0.25 eV (5%), and at worst by 0.53 eV. About a tenth of charged sites have a potential that is centred away from the guest, and can be further off. VASP's r²SCAN, at the same structures, differed from 21 energies of solution by a mean of 0.04 eV (1.5%). A search twice as hard found a site over 0.1 eV lower for 16 of 81 charges, and ended that much higher for 3. Real films have rarer and deeper sites, and other defects, than a few small cells do, and their density may differ.", "film_alone": {"atoms_in_a_cell": {"N": 20, "O": 50, "Si": 40}, "density_g_per_cm3": 2.5, "r²SCAN_permittivity_at_Γ_as_a_median_of_three_cells": {"static": 4.71, "optical": 2.55}, "gap_at_Γ_eV": {"r²SCAN": 4.7, "r²SCAN+rVV10": 4.6, "PBEsol": 4.09, "HSE06": 5.65, "DD-PBE0": 7.7}}, "definitions": "An energy of solution is that of moving one atom from its own crystal (ferromagnetic fcc Ni, relaxed in each semilocal method on a dense mesh), or from the vacuum, to the lowest site found in a cell. Any electrons go to or from the middle of that method's gap. A real contact sets another Fermi level, and each eV higher adds the charge × 1 eV, so a negative energy needn't mean that the metal dissolves. A charge is the whole cell's, and needn't be the guest's oxidation state. Its images are corrected by Kumagai and Oba's scheme. Charges from −1 to +3 were tried. A learned potential relaxed over 100 starts in a cell, in its voids and its bonds, and at each charge r²SCAN relaxed the lowest few and some others. In cell 2 r²SCAN also started from low sites found there for Zn. The guest replaces no atom, so a slow reaction with the film could end lower. A charge has values only if r²SCAN leaves no loose electron, hole or spin in the film in at least half of the cells, though the film's own bonds may take up or give a pair of electrons. A level under 0 or over the gap lies in a band. Two of the film's atoms count as bonded up to 0.33 Å over their covalent radii's sum, unless both are Si, Ge, B or P and they share two or more N, O or C neighbours. A bond is listed as broken or made only if their distance also changes by over 0.5 Å, and a metal's contacts with metals, Si or Ge aren't listed.", "stablest_charge_at_mid-gap": {"r²SCAN": "0", "r²SCAN+rVV10": "0", "PBEsol": "0", "HSE06": "+1", "DD-PBE0": "+1"}, "its_mean_energy_of_solution_eV": {"from_its_crystal": {"r²SCAN": 1.31, "r²SCAN+rVV10": 1.29, "PBEsol": 1.35}, "from_the_free_atom": {"r²SCAN": -3.28, "r²SCAN+rVV10": -3.56, "PBEsol": -4.1, "HSE06": -2.41, "DD-PBE0": -2.24}}, "references'_moments_μB": {"the_free_atom": 2.0, "an_atom_of_its_crystal": {"r²SCAN": 0.7, "r²SCAN+rVV10": 0.7, "PBEsol": 0.6}}, "mean_charge_levels_over_the_valence_edge_eV": {"r²SCAN": {"+2/+1": 0.58, "+1/0": 1.78, "0/−1": 2.61}, "r²SCAN+rVV10": {"+2/+1": 0.59, "+1/0": 1.78, "0/−1": 2.61}, "PBEsol": {"+2/+1": 0.02, "+1/0": 1.13, "0/−1": 2.9}, "HSE06": {"+2/+1": 1.14, "+1/0": 2.84, "0/−1": 3.1}, "DD-PBE0": {"+2/+1": 2.51, "+1/−1": 4.18}}, "methods_agree_on": {"the_stablest_charge": false, "the_sign_from_its_crystal": true, "the_sign_from_the_free_atom": true}, "by_charge": {"−1": {"mean_from_its_crystal_eV": {"r²SCAN": 1.58, "r²SCAN+rVV10": 1.6, "PBEsol": 2.21}, "mean_from_the_free_atom_eV": {"r²SCAN": -3.01, "r²SCAN+rVV10": -3.25, "PBEsol": -3.25, "HSE06": -2.11, "DD-PBE0": -1.58}, "r²SCAN_lowest_sites": {"cell 1": {"from_its_crystal_eV": 2.18, "charge_correction_in_that_eV": 0.24, "film's_bonds_changed": {"broken": {"Si–N": 2, "Si–O": 1}, "made": {"Si–O": 2}}, "neighbours_Å": "N 1.94, Si 2.17", "guest's_Bader_charge_e": 0.34, "cell's_moment_μB": 1.0, "guest's_Hirshfeld_moment_μB": 0.99, "highest_filled_level": {"over_the_film's_valence_edge_eV": 2.88, "share_on_the_guest": 0.89}, "lowest_empty_level": {"over_the_film's_valence_edge_eV": 4.12, "share_on_the_guest": 0.91}, "atoms_within_3.6_Å_of_the_guest_xyz": "N 1.35 1.06 -0.90; Si -1.76 -0.62 1.10; O 0.69 -1.15 -2.23; Si 1.78 0.15 -2.21; O 0.14 2.83 0.52; Si 1.42 2.65 -0.46; O -2.31 0.88 2.11; O 0.09 1.35 3.17; N -3.41 -0.48 0.46; O -1.94 -1.57 2.44; O 2.27 0.15 2.75; Si -0.58 -1.62 -3.16"}, "cell 2": {"from_its_crystal_eV": 0.98, "charge_correction_in_that_eV": 0.34, "film's_bonds_changed": {"broken": {"Si–N": 1, "Si–O": 1}, "made": {"Si–O": 1}}, "neighbours_Å": "N 1.98, O 2.10, Si 2.34, Si 2.41", "guest's_Bader_charge_e": 0.38, "cell's_moment_μB": 1.0, "guest's_Hirshfeld_moment_μB": 1.01, "highest_filled_level": {"over_the_film's_valence_edge_eV": 1.5, "share_on_the_guest": 0.38}, "lowest_empty_level": {"over_the_film's_valence_edge_eV": 3.74, "share_on_the_guest": 0.81}, "atoms_within_3.6_Å_of_the_guest_xyz": "N 0.12 1.70 -1.02; O -1.99 -0.30 0.58; Si 0.64 -1.87 1.24; Si -1.92 -1.13 -0.93; O 1.86 1.49 1.14; Si 1.35 2.43 -0.10; O -1.55 -2.64 -0.33; O -0.54 -2.18 2.39; N -1.60 -1.41 -2.66; O 3.35 -0.45 0.56; Si -0.63 2.47 -2.32; O -0.55 0.18 3.43; N 1.07 -3.36 0.36; Si -3.14 0.02 1.67"}}}, "0": {"mean_from_its_crystal_eV": {"r²SCAN": 1.31, "r²SCAN+rVV10": 1.29, "PBEsol": 1.35}, "mean_from_the_free_atom_eV": {"r²SCAN": -3.28, "r²SCAN+rVV10": -3.56, "PBEsol": -4.1, "HSE06": -2.39, "DD-PBE0": -1.72}, "r²SCAN_lowest_sites": {"cell 1": {"from_its_crystal_eV": 1.7, "film's_bonds_changed": "none", "neighbours_Å": "N 1.85, N 1.94, Si 2.14", "guest's_Bader_charge_e": 0.04, "cell's_moment_μB": 0, "highest_filled_level": {"over_the_film's_valence_edge_eV": 2.17, "share_on_the_guest": 0.9}, "atoms_within_3.6_Å_of_the_guest_xyz": "N -0.76 0.00 1.69; N 0.42 -0.40 -1.85; Si -1.51 -1.37 0.65; Si -0.30 1.03 -2.61; Si -0.42 -1.96 -2.03; N -1.65 -2.20 -0.90; Si 1.95 -1.31 -2.05; N -0.76 2.55 -1.87; O -3.02 -0.67 1.04; Si -2.40 0.27 2.23; Si -0.32 -0.02 3.34; O 3.14 -0.70 -1.13; O -1.44 -2.64 1.69; N 1.06 -2.83 -1.76"}, "cell 2": {"from_its_crystal_eV": 0.93, "film's_bonds_changed": {"broken": {"Si–N": 3, "Si–O": 1}, "made": {"Si–N": 1, "Si–O": 2}}, "neighbours_Å": "N 1.83, N 2.01, Si 2.16", "guest's_Bader_charge_e": 0.22, "cell's_moment_μB": 0, "highest_filled_level": {"over_the_film's_valence_edge_eV": 1.7, "share_on_the_guest": 0.83}, "lowest_empty_level": {"over_the_film's_valence_edge_eV": 3.6, "share_on_the_guest": 0.47}, "atoms_within_3.6_Å_of_the_guest_xyz": "N 1.25 -1.34 -0.05; N -1.71 1.03 -0.19; Si 1.37 1.05 1.30; O 0.30 1.30 2.51; Si -2.34 1.02 -1.75; Si 2.11 -1.76 -1.48; O 2.54 0.22 2.11; Si -2.86 1.39 1.02; N 0.27 2.92 -1.63; O 1.29 0.87 -3.00; Si 2.03 -2.68 0.74; N 2.12 2.61 0.83; O -1.36 1.42 -2.98"}}}, "+1": {"mean_from_its_crystal_eV": {"r²SCAN": 1.88, "r²SCAN+rVV10": 1.81, "PBEsol": 2.27}, "mean_from_the_free_atom_eV": {"r²SCAN": -2.71, "r²SCAN+rVV10": -3.04, "PBEsol": -3.19, "HSE06": -2.41, "DD-PBE0": -2.24}, "r²SCAN_lowest_sites": {"cell 1": {"from_its_crystal_eV": 2.09, "charge_correction_in_that_eV": 0.34, "film's_bonds_changed": "none", "neighbours_Å": "N 2.02, N 2.13, O 2.16", "guest's_Bader_charge_e": 0.69, "cell's_moment_μB": 1.0, "guest's_Hirshfeld_moment_μB": 0.95, "highest_filled_level": {"over_the_film's_valence_edge_eV": 1.26, "share_on_the_guest": 0.91}, "lowest_empty_level": {"over_the_film's_valence_edge_eV": 3.05, "share_on_the_guest": 0.83}, "atoms_within_3.6_Å_of_the_guest_xyz": "N -0.26 -1.34 1.49; N -0.06 1.16 -1.79; O -1.60 1.44 0.21; Si -1.76 1.42 -1.44; Si 0.38 -0.33 -2.71; N 1.08 -1.70 -1.95; Si -1.05 -2.73 0.76; Si -1.91 -1.07 2.27; O -2.71 0.15 -1.78; O 1.02 0.10 3.23; Si -2.88 1.37 1.21; Si 0.29 -1.32 3.18; O -2.55 -2.10 1.18; O -2.52 0.39 2.42; N -0.99 -3.28 -0.86"}, "cell 2": {"from_its_crystal_eV": 1.68, "charge_correction_in_that_eV": 0.3, "film's_bonds_changed": {"broken": {"Si–N": 2, "Si–O": 1}, "made": {"Si–N": 1, "Si–O": 2}}, "neighbours_Å": "N 1.91, N 2.00, O 2.10, Si 2.33", "guest's_Bader_charge_e": 0.66, "cell's_moment_μB": 1.0, "guest's_Hirshfeld_moment_μB": 0.98, "highest_filled_level": {"over_the_film's_valence_edge_eV": 0.38, "share_on_the_guest": 0.8}, "lowest_empty_level": {"over_the_film's_valence_edge_eV": 2.0, "share_on_the_guest": 0.8}, "atoms_within_3.6_Å_of_the_guest_xyz": "N -1.58 1.03 -0.34; N 1.75 -0.95 0.16; O 0.40 0.64 1.96; Si 1.90 0.67 1.16; Si -2.15 1.03 -1.90; Si -2.69 1.33 0.91; Si 2.41 -1.56 -1.41; Si -0.68 0.98 3.14; N 0.53 2.85 -1.71; N 2.42 2.34 0.74; O -1.09 1.37 -3.09; O 1.61 0.89 -3.05"}}}, "+2": {"mean_from_its_crystal_eV": {"r²SCAN": 3.66, "r²SCAN+rVV10": 3.52, "PBEsol": 4.29}, "mean_from_the_free_atom_eV": {"r²SCAN": -0.94, "r²SCAN+rVV10": -1.33, "PBEsol": -1.17, "HSE06": -0.73, "DD-PBE0": -0.9}, "r²SCAN_lowest_sites": {"cell 1": {"from_its_crystal_eV": 3.68, "charge_correction_in_that_eV": 1.22, "film's_bonds_changed": {"broken": {"Si–N": 1}, "made": {"Si–O": 1}}, "neighbours_Å": "N 1.87, N 2.13, N 2.32", "guest's_Bader_charge_e": 1.1, "cell's_moment_μB": 2.0, "guest's_Hirshfeld_moment_μB": 1.59, "lowest_empty_level": {"over_the_film's_valence_edge_eV": 0.11, "share_on_the_guest": 0.76}, "atoms_within_3.6_Å_of_the_guest_xyz": "N -0.49 -1.10 1.43; N 0.38 -1.18 -1.74; N -0.66 1.53 -1.61; Si -0.30 0.14 -2.67; O -2.24 1.84 0.44; Si -1.60 -2.30 0.94; Si -2.36 1.82 -1.19; Si -0.40 -0.85 3.17; O 0.20 0.64 3.29; N -1.64 -2.85 -0.68; Si -0.43 -2.77 -1.87; Si 1.93 -2.14 -1.96; O 3.08 -1.48 -1.03"}, "cell 2": {"from_its_crystal_eV": 3.63, "charge_correction_in_that_eV": 1.23, "film's_bonds_changed": {"broken": {"Si–N": 2, "Si–O": 1}, "made": {"Si–O": 2}}, "neighbours_Å": "N 1.82, N 1.85, O 2.13", "guest's_Bader_charge_e": 1.08, "cell's_moment_μB": 2.0, "guest's_Hirshfeld_moment_μB": 1.59, "lowest_empty_level": {"over_the_film's_valence_edge_eV": 0.17, "share_on_the_guest": 0.8}, "atoms_within_3.6_Å_of_the_guest_xyz": "N -1.48 1.03 -0.29; N 1.80 -0.43 -0.08; O 0.62 0.70 1.92; Si 2.18 0.65 1.22; Si -2.01 1.02 -1.89; Si -2.54 1.34 1.00; Si 2.54 -1.42 -1.27; N 0.76 2.70 -1.61; Si -0.43 1.00 3.16; O -0.89 1.33 -3.02; O -0.70 -1.75 -2.93; N -1.88 1.63 2.55"}}}}, "charges_with_no_value": {"+3": "In r²SCAN a hole lies in the film, or in a new bond between its anions, in most or all of the cells."}, "run_times": ["the guest's starting places, by geometry alone, 2 runs: 17 to 29 s each on 4 vCPUs (Intel Xeon).", "relaxations with a learned potential, and not DFT, 20 runs (111 atoms): 5 to 32 s each on one shared H100.", "relaxations at each charge, in r²SCAN at the searches' cutoff, in our DFT code, 2 runs (111 atoms): 190 to 211 s each on one H100.", "single points in r²SCAN, then r²SCAN+rVV10, then PBEsol, with the search for lower states, in our DFT code, 10 runs (110 to 111 atoms): 59 to 276 s each on 8 vCPUs (AMD EPYC, AMD EPYC 9755).", "single points in HSE06, then DD-PBE0, with the search for lower states, in our DFT code, 2 runs (110 atoms): 13 s each on one H200.", "relaxations of the film with the guest taken out, in r²SCAN at the searches' cutoff, in our DFT code, 2 runs (110 atoms): 252 to 368 s each on 4 vCPUs (AMD EPYC 9755).", "single points in r²SCAN, with the search for lower states, in our DFT code, 2 runs (110 atoms): 64 to 233 s each on 8 vCPUs (AMD EPYC 9755).", "single points in HSE06, then DD-PBE0, with the search for lower states, in our DFT code, 8 runs (111 atoms): 27 to 50 s each on one H100.", "relaxations at each charge, in r²SCAN at the searches' cutoff, in our DFT code, 4 runs (111 atoms): 198 to 681 s each on 4 vCPUs (AMD EPYC 9755).", "the free atom in r²SCAN, in our DFT code (1 atoms): 366 s on 8 vCPUs (AMD EPYC).", "the free atom in r²SCAN+rVV10, in our DFT code (1 atoms): 402 s on 8 vCPUs (AMD EPYC).", "the free atom in PBEsol, in our DFT code (1 atoms): 344 s on 8 vCPUs (AMD EPYC).", "the free atom in HSE06, in our DFT code (1 atoms): 171 s on 8 vCPUs (AMD EPYC).", "the free atom in DD-PBE0, in our DFT code (1 atoms): 323 s on 8 vCPUs (AMD EPYC).", "the guest's own crystal, relaxed in r²SCAN, in our DFT code (1 atoms): 9 s on 8 vCPUs (AMD EPYC).", "the guest's own crystal, relaxed in r²SCAN+rVV10, in our DFT code (1 atoms): 8 s on 8 vCPUs (AMD EPYC).", "the guest's own crystal, relaxed in PBEsol, in our DFT code (1 atoms): 8 s on 8 vCPUs (AMD EPYC)."]}